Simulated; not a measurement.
{"material": "amorphous Al₆₀Mg₃₄Zr₆ oxide", "nominal_atomic_percent": {"Al": 25.42, "Mg": 14.41, "O": 57.63, "Zr": 2.54}, "how_its_cells_were_made": "The learned potential PET-MAD-S 1.6 cooled 6 melts of about 102 atoms (starting temperature 3200 to 3400 K) at 69 to 74 K/ps, with its pressure corrected to DFT's, to 45% of their starting temperature, and then to 300 K in a few ps. VASP, in r²SCAN+rVV10 without spin, then relaxed each glass's atoms and volume at 0 K. Springs kept the hot anions from pairing. So fast a quench leaves more disorder than a real glass has, and the composition may really crystallise or unmix.", "cell": "Number 4 of 6. One cell's values scatter about the glass's.", "atoms_in_the_cell": {"Al": 26, "Mg": 15, "O": 58, "Zr": 2}, "structure": {"method": "A learned potential's quench, last relaxed in r²SCAN+rVV10 by our DFT code.", "cubic_cell_side_angstrom": 10.407, "positions_angstrom": {"Al": [[3.62, 3.12, 3.2], [10.2, 4.65, 0.95], [2.9, 8.48, 5.23], [1.0, 1.41, 7.56], [3.68, 5.72, 4.67], [9.24, 3.38, 8.8], [9.48, 6.16, 8.07], [7.97, 7.7, 5.52], [5.02, 9.52, 3.36], [7.9, 0.23, 4.29], [8.5, 0.54, 6.96], [1.95, 3.07, 5.29], [10.07, 9.25, 8.83], [1.77, 10.39, 10.25], [7.7, 3.39, 6.51], [9.16, 7.43, 2.73], [4.02, 5.55, 9.32], [10.07, 10.14, 1.53], [1.71, 7.1, 7.42], [6.24, 6.63, 3.0], [2.64, 5.52, 1.69], [8.33, 2.38, 1.41], [7.94, 6.7, 0.55], [1.33, 7.8, 3.19], [4.94, 7.65, 7.12], [9.56, 2.94, 3.92]], "Mg": [[1.36, 4.6, 8.68], [6.62, 2.31, 9.25], [6.7, 5.34, 8.22], [2.33, 0.5, 2.92], [0.24, 9.63, 5.24], [1.45, 7.62, 10.23], [5.45, 1.56, 2.14], [4.34, 7.88, 0.86], [6.94, 8.37, 8.6], [5.67, 4.25, 0.96], [10.27, 5.58, 5.37], [7.06, 9.83, 1.09], [2.74, 2.88, 0.18], [5.33, 0.21, 6.34], [6.37, 3.74, 4.01]], "O": [[5.82, 8.81, 10.25], [8.68, 9.28, 5.17], [7.96, 6.72, 9.18], [2.98, 1.2, 9.76], [4.07, 5.81, 0.66], [2.41, 2.05, 6.69], [5.18, 6.53, 8.45], [0.36, 3.69, 4.97], [6.68, 5.86, 1.46], [10.19, 0.78, 6.43], [2.99, 9.06, 10.24], [0.96, 0.03, 8.62], [9.05, 6.74, 6.42], [5.16, 7.95, 2.63], [0.04, 6.73, 3.83], [8.49, 4.56, 7.63], [4.97, 2.44, 4.06], [9.21, 1.24, 3.74], [8.08, 8.21, 1.41], [2.26, 2.2, 3.81], [5.14, 1.49, 7.91], [0.45, 2.78, 8.49], [7.73, 7.1, 3.85], [8.47, 9.69, 8.23], [4.92, 9.29, 7.78], [6.04, 3.94, 6.66], [9.42, 6.14, 1.41], [8.26, 3.06, 10.2], [3.02, 4.78, 3.22], [6.59, 7.75, 6.58], [2.49, 6.48, 8.94], [10.22, 8.89, 2.73], [1.84, 9.4, 4.04], [3.25, 4.27, 5.73], [10.01, 4.95, 9.55], [3.18, 3.99, 8.85], [6.85, 2.98, 2.14], [7.15, 0.79, 5.82], [8.15, 2.14, 7.76], [5.4, 5.53, 4.1], [5.63, 4.08, 9.35], [4.09, 0.08, 2.27], [8.15, 3.59, 4.84], [8.64, 0.66, 1.14], [5.99, 1.01, 0.17], [0.8, 5.6, 7.1], [1.17, 0.7, 1.37], [1.57, 8.55, 6.42], [0.18, 9.17, 0.11], [2.75, 7.12, 4.08], [1.91, 7.12, 1.63], [3.57, 6.99, 6.31], [4.12, 3.02, 1.52], [4.43, 9.43, 5.04], [6.61, 10.32, 3.12], [9.63, 3.41, 2.15], [0.19, 7.6, 8.53], [1.56, 4.4, 0.81]], "Zr": [[4.26, 3.2, 7.32], [4.6, 10.37, 9.52]]}}, "density": {"method": "The volume that VASP's r²SCAN+rVV10 gave after the learned potential's quench.", "known_error": "It was 4% from the measured density (root mean square) in 45 oxide glasses and dense films.", "g_per_cm3": 3.21}, "thermal_conductivity": {"method": "Calculated by the harmonic theory of Allen and Feldman, in r²SCAN+rVV10 without spin, by our plane-wave PAW DFT code. That relaxed the cell's atoms again at its volume, to 0.003 eV/Å, and found its force constants by perturbation theory, at 500 eV and Γ. They were interpolated to 4×4×4 wavevectors, with the long-ranged forces of the Born charges. A mode's diffusivity sums its couplings to the others by the heat flux, and we gave that sum's delta function a Gaussian's standard deviation of 1.4 meV, which is four spacings of the lower half of the modes. The modes have Bose–Einstein statistics, and the structure is frozen at every temperature. Anharmonicity, the long free paths of sound waves, any electrons' heat and a film's interfaces are left out.", "known_error": "It usually reads low, and it failed its check on films. For about 55 bulk oxide glasses at room temperature, it gave a median 0.8 of the measured value, and 0.65 to 1.1 for eight in ten. About a quarter of those were measured as diffusivities, which we multiplied by our own heat capacities. For 19 oxide and nitride films the median was 0.8 too, but that range was 0.5 to 1.6, and it predicted the changes between one laboratory's films no better than assuming none. In–Zn and In–Ga–Zn oxides read 0.45 to 0.75, and no oxide of Hf or Zr could be checked. Other temperatures are nearly unchecked, and the cold values can be much lower still, as Si₃N₄'s was at 100 K.", "at_300_k_w_per_m_k": 1.47, "along_x_y_and_z_at_300_k_w_per_m_k": [1.58, 1.38, 1.44], "by_temperature_w_per_m_k": {"100 K": 0.599, "150 K": 0.927, "200 K": 1.17, "250 K": 1.34, "300 K": 1.47, "400 K": 1.62, "500 K": 1.71, "600 K": 1.77}}, "dielectric_response": {"method": "Perturbation theory in r²SCAN+rVV10 by our DFT code, on a shifted 2×2×2 mesh, with the ions' part from the harmonic modes at Γ. One soft mode can dominate that part in a cell.", "known_error": "These weren't themselves checked against measurements. In 356 oxide cells both constants were a median 2% above those of a method in VASP, whose static constant erred by about 25% against measured oxides. That one was 1.6 to 1.8 times too high for five of nine films with much La or Zr, and only 0.4 to 0.6 of the four highest measured constants, those of Nb₂O₅, SrTa₂O₆, LaLuO₃ and a bismuth borate.", "electronic_dielectric_constant": 2.9, "static_dielectric_constant": 10.5, "mean_born_charges_e": {"Al": 2.68, "Mg": 2.01, "O": -1.87, "Zr": 4.37}}, "run_times": ["r²SCAN+rVV10 relaxation, perturbation theory with a field and Allen–Feldman sums in our DFT code (101 atoms): 389 s on 16 vCPUs (AMD EPYC)."]}